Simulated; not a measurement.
{"formula": "PbZrCl6", "space_group": "C2/m", "property": "spin–orbit splittings at the band edges", "method": {"name": "r²SCAN with spin–orbit coupling", "program": "dft", "known_error": "In our tests on 11 semiconductors with no atom heavier than tellurium, r²SCAN's split-off energies were typically 5% under the measured ones (in Carrier and Wei, arXiv:cond-mat/0403409), while its gaps are usually too narrow, and its spin splittings have had only one test against measurement (Sakano et al., arXiv:1205.3005)."}, "notes": ["The bands, and so the gap, were made self-consistent with spin–orbit coupling, with no atom moved.", "The crystal has an inversion, which with time reversal keeps every level twofold, so no band's spins are split.", "Coordinates of k are in the reciprocal axes of the conventional cell.", "The remaining notes are on the crystal's structure and ground state.", "The gap of a halide in r²SCAN+rVV10 is typically 25 to 35% too narrow, by our tests.", "With spin–orbit coupling a gap in r²SCAN+rVV10 is usually too narrow, so it needn't be nearer the real one than the gap without."], "structure": {"cell": {"a": 6.787, "b": 10.642, "c": 6.548, "beta": 105.49}, "sites": [["Pb", "2a", 0, 0, 0], ["Zr", "2d", 0, 0.5, 0.5], ["Cl", "4i", 0.2423, 0, 0.7021], ["Cl", "8j", 0.1977, 0.3358, 0.7375]], "relaxed_in": "r²SCAN+rVV10", "starting_structure": "a calculated one from the Alexandria database"}, "values": {"r²SCAN_gap_without_the_coupling_eV": 3.37, "r²SCAN_gap_with_the_coupling_eV": 3.16, "valence_top_at": "zone-boundary point k = (0.5, 0.5, 0)", "conduction_bottom_at": "zone-boundary point k = (0.5, 0.5, 0)", "valence_spin_splitting_meV": 0, "valence_spin_splitting_coefficient_α_eV_Å": 0, "conduction_spin_splitting_meV": 0, "conduction_spin_splitting_coefficient_α_eV_Å": 0}, "ground_state": {"method": "r²SCAN+rVV10", "program": "dft", "energy_above_hull_meV_per_atom": 30, "magnetic_order": "none"}, "notes_on_the_results": {"notes": ["Without the coupling, the conduction edge at the zone-boundary point k = (0, 1, 0.5) has three levels within 339 meV. With it, the second pair of levels there lies 395 meV higher than the first, and the third 505 meV higher. The closest fit to one threefold level has a split-off energy of 351 meV. That doesn't count as a value, since levels so far apart may be unrelated, and fit by chance.", "Without the coupling, the valence edge isn't a threefold level that lies clear of the other bands, so it gets no split-off energy."]}, "run_times": {"this_property": ["r²SCAN single point, 2 runs (8 atoms): 6 s (180 k-points) and 7 s (45 k-points) on 4 vCPUs.", "r²SCAN single point with band energies, 3 runs (8 atoms, 45 k-points): from 5 s (bands at 15 k-points) to 18 s (bands at 102 k-points) on 4 vCPUs, summing to 32 s.", "r²SCAN+SOC single point with band energies (8 atoms, 45 k-points, with a search for the band edges over many further k-points): 9 s on 16 vCPUs (Intel Xeon).", "Together these used 5.4 vCPU-minutes."]}}